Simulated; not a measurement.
{"formula": "BaTi(BO3)2", "space_group": "R-3", "property": "point defect", "of": {"defect": "B vacancy"}, "method": {"name": "r²SCAN supercell at one k-point, searched from several starting structures in PBEsol, corrected for its size, and set against HSE06's band edges", "program": "VASP 6.6.1, with our DFT code for the band edges and the permittivity, and pydefect 0.10.1 for the correction"}, "notes": ["Charges from +3 to −3 were calculated, in a supercell of 80 atoms whose images lie 10.1 Å apart. There, at one mean-value k-point, away from Γ, VASP relaxed 41 defect structures with PBEsol, and then, with r²SCAN, the best at each charge that the defect held. A relaxation stops, often at its first step in the second functional, once it is predicted to gain under 4 meV more in the first or 8 meV in the second, and that gain is counted. One that runs out of steps may have up to 50 meV left. The size correction (after Kumagai and Oba) uses a static permittivity of 15.0 to 17.6 by axis.", "Only the nearest neighbours are listed, so longer bonds may be left out. In such a compound of Ti, HSE06's gap may be too wide as well as too narrow, and the levels' depths err with it. The edges' error also passes into the formation energies of charged states, and of those with a shallow or localised carrier.", "The remaining notes are on the crystal's structure and ground state.", "The gap in r²SCAN is typically 20 to 30% too narrow, by our tests."], "caution": "Some of these results are doubtful; see the notes after them.", "values": {"host_band_gap_eV": 4.24, "stable_charges": null, "transition_levels": [{"charges": "+2/+1", "above_valence_band_eV": 1.15, "below_conduction_band_eV": 3.09}, {"charges": "+1/0", "above_valence_band_eV": 1.84, "below_conduction_band_eV": 2.4}, {"charges": "0/-1", "above_valence_band_eV": null, "below_conduction_band_eV": null}, {"charges": "-1/-3", "above_valence_band_eV": null, "below_conduction_band_eV": null}], "formation_energy_with_fermi_level_at_valence_band_top_eV": {"+2": 0.65, "+1": 1.8, "0": 3.64, "-1": null, "-3": 9.63}, "formation_energy_with_fermi_level_in_mid_gap_eV": null, "growth_for_these_energies": {"favours_the_defect": "most", "chemical_potentials_from_elements_at_0_K_eV": {"B": -5.08}, "in_equilibrium_with": ["O₂ gas at 1000 K and 1 bar", "solid BaTiO₃ from the Materials Project"]}, "opposite_growth": {"chemical_potentials_from_elements_at_0_K_eV": {"B": -0.61}, "in_equilibrium_with": ["solid BaB₄O₇ from the Materials Project", "solid TiB₂ from the Materials Project", "solid BaB₂O₄ from the Materials Project"], "adds_to_formation_energy_eV": 4.47}, "unpaired_electrons": {"+2": 1, "+1": 0, "0": 1, "-1": 0, "-3": 0}}, "structure": {"cell": {"a": 5.039, "c": 16.418}, "sites": [["Ba", "3a", 0, 0, 0], ["Ti", "3b", 0, 0, 0.5], ["B", "6c", 0, 0, 0.2339], ["O", "18f", 0.0239, 0.4671, 0.9035]], "relaxed_in": "r²SCAN", "starting_structure": "a measured one from the Crystallography Open Database"}, "ground_state": {"method": "r²SCAN", "program": "our DFT code", "energy_above_hull_meV_per_atom": 0, "magnetic_order": "none"}, "notes_on_the_results": {"notes": ["The perfect crystal gains by a distortion that a defect or a carrier set off in another calculation, so it is probably unstable at 0 K, and these numbers are for the undistorted form.", "Aligned by the mean electrostatic potential, HSE06's valence-band top lies 0.79 eV below r²SCAN's, and its conduction-band bottom 0.56 eV above r²SCAN's, whose gap is 2.89 eV with the supercell's settings. Unless it is said below, a deep level stays put while those edges move, so its depth changes by that edge's shift.", "At a charge of −3, its 3 nearest O (at first 1.37 Å away) move by up to 0.4 Å outwards. At a charge of 0, with one unpaired electron and 90% of the atoms' spin on two O, one O atom nearby moves 1.2 Å, and then has 1 O at 1.33 Å. At a charge of +1, one O atom nearby moves 1.5 Å, into the empty site, and then has 2 O at 1.45 Å. At a charge of +2, with one unpaired electron and 93% of the atoms' spin on three O, one O atom nearby moves 1.6 Å, into the empty site, and then has 2 O at 1.36 Å.", "At a charge of −1 it or the atoms near it can rearrange, but the best such structure that was found misses being stable by 0.13 eV where it comes nearest: one O atom nearby moves 1.0 Å, and then has 1 O at 1.45 Å, while 2 other O atoms move 0.5 to 0.6 Å.", "The following capture's numbers are only for information, and aren't settled, since the energy of one of its two charges isn't. At a charge of −1 the defect can capture a hole from the valence-band top, which frees 2.13 eV. The atoms then move, by 15.4 amu^½ Å in mass-weighted distance, and give 1.38 eV to phonons, so the emission peaks at 0.75 eV. Of that relaxation, 0.33 eV is the correction for the cell's size, mostly for the ions' polarisation beyond it. The motion and its forces are only those within the cell. By the forces that set off that motion, the phonons' mean energy is 50 meV, and so the Huang–Rhys factor is 27. That makes the band 0.62 eV wide at half its height in the cold, and 0.72 eV at 300 K. The two states' parabolas cross 0.10 eV up, which is the classical barrier to capture without light. Any error in HSE06's gap passes into these energies. This capture is at the level (0/−1), 2.13 eV above the valence-band top and 2.11 eV below the conduction-band bottom. That isn't among the levels above, since the state at a charge of −1 misses being stable by 0.13 eV where it comes nearest. In that state, one O atom nearby moves 1.0 Å, and then has 1 O at 1.45 Å, while 2 other O atoms move 0.5 to 0.6 Å.", "At a charge of +3 and +2 at least one starting structure didn't settle, or rearranged the whole cell, and is left out. At a charge of −1 or above, the vacancy's holes can bond the anions around it in many ways. So further starting structures brought those anions together, or moved one towards the empty site. The most promising new structures, if any, were also relaxed in r²SCAN, and count where it finds them clearly lower. A still lower one isn't ruled out.", "The closed shell at a charge of −1 came out unstable beside a stable open one, from whose structure it wasn't started. So a lower form or spin of it may have been missed, and its energy and levels aren't settled. That charge may be the lowest in mid-gap, so the energy there isn't settled.", "These numbers aren't settled, and are only for information. The charges that came out stable are +2, +1, 0 and −3. With the Fermi level at the valence-band top, the formation energy came out at 5.77 eV at a charge of −1. Counted from the valence-band top, the runs put the level (0/−3) at 2.00 eV. In mid-gap the formation energy came out at 3.28 eV.", "With the Fermi level at the valence-band top, the formation energy is 7.68 eV at a charge of −2. By these runs that charge is never stable.", "O₂ is taken as no richer than at 1000 K and 1 bar, and all else is at 0 K. With the Fermi level less than 1.03 eV below the conduction-band bottom its energy is below zero, so it would form until it had pushed the Fermi level back."], "on_the_method": {"known_error": "This sort of defect wasn't checked systematically, but donors' levels deeper than 0.1 eV were 0.4 eV from measured ones on average, and anion vacancies' 0.6 eV; formation energies were 0.5 eV off for Schottky and Frenkel pairs, nearly all in halides, and a like calculation of neutral oxygen vacancies was 0.8 eV off."}}, "run_times": {"this_property": ["Our DFT code, r²SCAN single point (10 atoms, 81 k-points): 4 s on 4 vCPUs (Intel Xeon 6975P-C).", "Our DFT code, HSE06 single point with band energies (10 atoms, 81 k-points, bands at 1 k-point): 4.9 min on 16 vCPUs (AMD EPYC).", "Our DFT code, r²SCAN single point with band energies (10 atoms, 196 k-points, bands at 4 k-points): 7 s on 4 vCPUs (AMD EPYC).", "Our DFT code, r²SCAN DFPT Γ-point phonons, permittivity and Born charges with their ground state (10 atoms, 162 k-points, further k-points of its own for the field's response): 4 s on one H100 GPU.", "pydefect, finite-size charge corrections, 51 runs: 2 to 6 s each on 4 vCPUs (AMD EPYC), summing to 2.2 min.", "Its runs, timed or not, include those on the perfect crystal, and any on an element, but not those behind its hull of competing phases."]}}